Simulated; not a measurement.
{"property": "capture of carriers at a defect's level", "host": "monoclinic HfO₂", "formula": "HfO2", "space_group": "P2_1/c", "defect": "Se on a site of O", "symbol": "Se_O", "level": "(+4/+3)", "lies_on": "site 1 of O's 2 kinds (4 Hf at a mean 2.20 Å in the crystal)", "method": "Every value is calculated by DFT, and not measured, in our plane-wave PAW DFT code. Each is under its method's name: the screened hybrid HSE06; DD-r²SCAN, which is r²SCAN with a share of 1/ε∞ = 0.22 of unscreened exact exchange; the middle-range hybrid HISS; or plain r²SCAN, whose gap is too narrow. The cell has 144 sites, on r²SCAN's lattice, with one mean-value k-point and smooth cutoffs centred on 510 eV (HSE06 and HISS) and 540 eV (DD-r²SCAN and r²SCAN). Each charge's start came from a search of many sites, shapes and spins in r²SCAN and HSE06. HSE06 relaxed those starts. To find two states that a downhill path joins, one charge's structure is then given the other charge and relaxed. Each method relaxed both states at those spins, and followed each along the line through the minima, with closed shells kept unpolarised. Lower electronic states were searched for at both minima's structures, and not at the other points. The points take a looser SCF tolerance than the default, which moved a test's energy by under 0.2 meV. Where the carrier leaves its orbital on the defect, the difference of the two curves is extended as a straight line. Levels have Kumagai and Oba's correction (Phys. Rev. B 89, 195205), and count from that method's own band edges. The ions beyond the cell are added, as a second vibration that a point charge displaces, to the relaxation energies, Huang–Rhys factors, light, barriers and cross-sections. Cross-sections follow Alkauskas, Yan and Van de Walle (Phys. Rev. B 90, 075202), on each method's anharmonic curves. All take HSE06's electron–phonon coupling with the bands within 26 meV of the edge, uncorrected for the cell's charge, and a point charge's Sommerfeld factor at HSE06's harmonic mean mass. That analysis is by our own code. There is no spin–orbit coupling, dispersion term, vibrational entropy or narrowing of the gap by vibrations.", "lab_check": {"result": "This kind missed most of the marks that were set before it was compared with measurements. Only its levels passed. The figures are HSE06's, mostly for Si, Ge and GaN, and no gate oxide or silicon nitride was checked.", "levels": "Passed in HSE06 and DD-r²SCAN, and missed in the other two. 55 of 57 were found, and missed by 0.13 eV on average (10% of the gap), and by up to 0.67. DD-r²SCAN's missed by 0.13, HISS's by 0.18 and r²SCAN's by 0.28. Differences within a host missed by 0.14 eV, which is 90% of their mean size, though those over 0.2 eV had the right sign in 93% of pairs. The only three in oxides (Ga₂O₃ and ZnO) were all about 0.4 eV too shallow (34 to 71% of their depth). HSE06's gaps of GaN and AlN are 8% too narrow, and the other hybrids' 5 to 16% too wide. Oxides' gaps may be further off.", "relaxation_energies": "Missed. 20 were too large by 0.17 eV on average (53% of the measured mean), as an offset and not a factor, and the other hybrids' were larger still. In GaN about 0.07 eV of that comes from how the measured ones are defined. Changes within a host were good to 28%, and those over 0.1 eV had the right sign in 96% of pairs. Ten phonon energies were 37% too low, largely as they leave out the ions beyond the cell.", "light": "Missed. All 16 energies were too low, by 0.45 eV on average (17%; DD-r²SCAN's missed by 12% and HISS's by 11%) and by up to 1.3 in ZnO, though changes over 0.2 eV within a host all had the right sign. Ten widths in GaN were within 11% on average, but their order was unreliable.", "cross_sections": "Missed badly. 30 of 44 got a value. The 16 that release under three times their relaxation energy were off by a median factor of 10, and by up to 10⁵. The other 14 were off by a median factor of about 6,000, and by up to 10¹⁰ or more, nearly all too low, as were all 7 at attractive centres.", "barriers": "Missed. The cross-sections' own had a value for only 11, which missed by 0.02 eV on average, or as much as their size. Of the 16 classical barriers on the curves, 8 were under 0.1 eV, and the rest were 0.12 to 2.3 eV. So a high barrier or a small cross-section here doesn't show that the real capture is slow."}, "known_error": "A random sample, of 69 levels of 25 defects, was repeated in HSE06 in a cell about twice as large, at one k-point. In gaps over 2 eV the levels moved by 0.3% of the gap on average, the relaxation energies by 1.5% of their mean and the barriers by 5% of theirs. In narrower gaps those were 1.3%, 7% and 27%, the last mostly in a few cases. Cross-sections typically moved under twofold, but at worst by over 10⁵ (in Ge). By the later, fuller set of those repeats, about one in nine distances between the minima, and one in seven Huang–Rhys factors, moved by 10% or more. Searching 26 crossings in all coordinates changed their barriers by about 20% of their mean, and lowered 5 by over 0.1 eV. In a small cell, VASP's HSE06 repeated 172 sums of the two relaxation energies to 0.3% of their mean in the wider gaps, and to 0.5% in the narrower. In one more it ended in another electronic state, and was 55% higher. A barrier that rests on an extended curve is rough. Searching 47 defects again, with three times the random moves, found a state that was over 0.1 eV lower at 5 of their 154 stable charges (3%), all in oxides.", "definitions": "Q is the mass-weighted distance along the straight line from the higher charge's minimum (x = 0) to the lower's (x = 1). A charge's relaxation energy is its energy at the other's structure above its own minimum. Its phonon energy is from the cell's curvature along Q about that minimum, and its Huang–Rhys factor counts the phonons in its relaxation. A barrier on the curves is the least classical energy at which the two states meet, with the carrier at its band's edge. Tunnelling or a crossing off the line can make a real activation energy far lower, and a repulsive centre's field adds to it. Marcus's is (released − λ)²/4λ, for the mean relaxation energy λ, where the two are within twofold. A capture is inverted if it releases more than the final charge's relaxation energy. Light's energies are vertical ones, between the level and that band's edge. They're given where they lie in the gap and both charges keep the carrier on the defect, and don't show that it glows. A width is at half height, for a Gaussian. It takes one vibration along the line for all those in the cell, and so is narrower than they would give wherever soft and stiff ones both take part. A cross-section is for direct capture by many phonons alone, into one final structure, and is the coefficient over √(3kT/m), with the density-of-states mass. It leaves out capture through excited or hydrogen-like states, other vibrations, Auger capture and light, so a real one can be far larger. The carrier is taken to be in its band, though many oxides trap holes by themselves. A host's atom between the sites, with an empty site beside it, has sometimes just swung aside by about 1 Å, with its bonds whole. A small v is a vacancy.", "notes_with_values_in_HSE06_unless_they_name_another_method": ["In this host HSE06 traps a hole with no defect, about 0.11 eV from its band's edge. So a defect binds one only by as much as its level is deeper than that.", "Some of these results are doubtful; see the notes after them."], "band_gap_eV": {"HSE06": 5.72, "DD-r²SCAN": 6.58, "HISS": 6.58, "r²SCAN": 4.59}, "level_above_valence_band_eV": {"HSE06": 2.62, "DD-r²SCAN": 2.99, "HISS": 3.23, "r²SCAN": 1.72}, "distance_between_the_minima_u½Å": {"HSE06": 4.29, "DD-r²SCAN": 4.29, "HISS": 4.3, "r²SCAN": 4.35}, "longest_move_of_an_atom_Å": {"HSE06": 0.35, "DD-r²SCAN": 0.35, "HISS": 0.35, "r²SCAN": 0.35}, "part_of_each_relaxation_energy_from_ions_beyond_the_cell_eV": 0.28, "states": [{"charge": 4, "net_spin_μB": 0, "structure_in_HSE06": "One Hf lies between the sites, with 6 O at 1.99 to 2.27 Å and 1 Se at 2.61 Å. One Se lies between the sites, with 2 O at 1.73 to 1.77 Å and 3 Hf at 2.61 to 3.07 Å. A 7-fold site of Hf is empty, 1.54 Å from the Hf and 1.12 Å from the Se. A 4-fold site of O is empty, 3.39 Å from the Hf and 1.50 Å from the Se. The two empty sites are 2.24 Å apart. Those two atoms are 2.61 Å apart.", "relaxation_energy_eV": {"HSE06": 2.15, "DD-r²SCAN": 2.24, "HISS": 2.38, "r²SCAN": 1.92}, "phonon_energy_meV": {"HSE06": 38, "DD-r²SCAN": 39, "HISS": 41, "r²SCAN": 37}, "Huang_Rhys_factor": {"HSE06": 52.0, "DD-r²SCAN": 53.0, "HISS": 55.0, "r²SCAN": 48.0}}, {"charge": 3, "net_spin_μB": 1, "structure_in_HSE06": "One Hf lies between the sites, with 6 O at 1.99 to 2.26 Å and 1 Se at 2.65 Å. One Se lies between the sites, with 2 O at 1.76 to 2.24 Å and 5 Hf at 2.65 to 3.22 Å. A 7-fold site of Hf is empty, 1.47 Å from the Hf and 1.32 Å from the Se. A 4-fold site of O is empty, 3.32 Å from the Hf and 1.20 Å from the Se. The two empty sites are 2.24 Å apart. Those two atoms are 2.65 Å apart.", "relaxation_energy_eV": {"HSE06": 1.99, "DD-r²SCAN": 2.08, "HISS": 2.15, "r²SCAN": 1.92}, "phonon_energy_meV": {"HSE06": 26, "DD-r²SCAN": 27, "HISS": 27, "r²SCAN": 25}, "Huang_Rhys_factor": {"HSE06": 68.0, "DD-r²SCAN": 70.0, "HISS": 72.0, "r²SCAN": 68.0}}], "electron_capture": {"reaction": "Se_O(+4) + e⁻ → Se_O(+3)", "centre": "attractive", "energy_released_eV": {"HSE06": 3.1, "DD-r²SCAN": 3.59, "HISS": 3.35, "r²SCAN": 2.86}, "barrier_rests_on_an_extended_curve_in": "HSE06, DD-r²SCAN, HISS and r²SCAN", "barrier_on_the_curves_eV": {"DD-r²SCAN": "0.4 to 0.7, by where the extension begins", "HISS": "0.2 to 0.4, by where the extension begins"}, "Marcus's_barrier_eV": {"HSE06": 0.13, "DD-r²SCAN": 0.24, "HISS": 0.13, "r²SCAN": 0.12}, "emitted_light_eV": {"HSE06": 1.1, "DD-r²SCAN": 1.5, "HISS": 1.19, "r²SCAN": 0.94}, "its_width_at_0_K_eV": {"HSE06": 0.57, "DD-r²SCAN": 0.59, "HISS": 0.6, "r²SCAN": 0.56}, "absorbed_light_that_frees_the_carrier_eV": {"HSE06": 5.25, "DD-r²SCAN": 5.82, "HISS": 5.73}, "doubts_on_the_cross_section": "An attractive centre often captures much faster through its hydrogen-like states.", "direct_multiphonon_cross_section_at_300_K_cm²": {"HSE06": 4.6e-16, "r²SCAN": 2e-15}, "in_HSE06": {"coupling_eV_per_u½Å": 0.013, "coupling_taken_at": "Se_O(+3)", "Sommerfeld_factor_at_300_K": 42.0, "coefficient_at_300_K_cm³_per_s": 4.3e-09, "cross_section_cm²": {"150 K": 3e-16, "450 K": 9.1e-16}, "its_activation_energy_near_300_K_eV": 0.04}}, "hole_capture": {"reaction": "Se_O(+3) + h⁺ → Se_O(+4)", "centre": "repulsive", "energy_released_eV": {"HSE06": 2.62, "DD-r²SCAN": 2.99, "HISS": 3.23, "r²SCAN": 1.72}, "barrier_on_the_curves_eV": {"HSE06": 0.04, "r²SCAN": 0.01}, "Marcus's_barrier_eV": {"HSE06": 0.04, "DD-r²SCAN": 0.08, "HISS": 0.1, "r²SCAN": 0.0}, "emitted_light_eV": {"HSE06": 0.47, "DD-r²SCAN": 0.76, "HISS": 0.84}, "its_width_at_0_K_eV": {"DD-r²SCAN": 0.58, "HISS": 0.61}, "absorbed_light_that_frees_the_carrier_eV": {"HSE06": 4.61, "DD-r²SCAN": 5.08, "HISS": 5.38, "r²SCAN": 3.64}, "doubts_on_the_cross_section": "With the coupling at Se_O(+3) instead, HSE06 gives 2.6e-24 cm². A point charge overstates the repulsion of so heavy or weakly screened a carrier.", "direct_multiphonon_cross_section_at_300_K_cm²": {"HSE06": 1.1e-22, "DD-r²SCAN": 2.1e-23, "HISS": 1.5e-23, "r²SCAN": 2.2e-22}, "its_range_among_the_hybrids_in_decades": 0.9, "in_HSE06": {"coupling_eV_per_u½Å": 0.0088, "coupling_taken_at": "Se_O(+4)", "Sommerfeld_factor_at_300_K": 6.2e-08, "coefficient_at_300_K_cm³_per_s": 7e-16, "cross_section_cm²": {"150 K": "under 1e-24", "450 K": 1.3e-21}, "its_activation_energy_near_300_K_eV": 0.17}}, "agreement_between_methods": {"the_level_lies": {"in the gap's lower half": "HSE06, DD-r²SCAN, HISS and r²SCAN"}, "the_lower_barrier_on_the_curves_is": {"the hole's": "HSE06 and r²SCAN"}, "the_electron's_capture_is": {"inverted": "HSE06, DD-r²SCAN, HISS and r²SCAN"}, "the_hole's_capture_is": {"inverted": "HSE06, DD-r²SCAN and HISS", "not inverted": "r²SCAN"}, "range_of_λ_among_the_hybrids_as_percent_of_its_mean": 9}, "atoms_in_HSE06": {"orbital_that_takes_the_carrier": "By Löwdin's projections at x = 0.5 and one k-point, which can make like atoms differ, it has 46% on Se1 (mostly p), 23% on O2 (mostly p) and 6% on Hf2 (mostly d), and 2% on the half of the atoms that is furthest from the defect.", "bonds_and_near_distances_that_change_most_Å_from_+4_to_+3": ["O2–Se1 1.770 → 2.245", "Hf2–Se1 3.366 → 2.991", "Hf6–Se1 3.623 → 3.868", "Hf5–O2 2.322 → 2.170", "Hf4–Se1 3.460 → 3.309", "Hf6–O2 2.259 → 2.109"], "columns": "atom | place at x = 0, in Å from the defect's middle | move to x = 1, in Å | moments at x = 0 and 1, in μB | Bader charges likewise", "nearest_atoms": ["Hf1 | -1.00 0.25 1.51 | 0.03 0.00 -0.06 | 0.00 0.01 | 2.62 2.64", "Se1 | 0.27 0.29 -0.77 | -0.01 -0.33 -0.11 | 0.00 0.46 | 1.04 0.40", "O1 | -0.84 1.10 -1.83 | 0.06 -0.14 -0.07 | 0.00 0.01 | -1.22 -1.21", "O2 | 1.44 1.62 -0.89 | 0.14 0.17 -0.07 | 0.00 0.26 | -1.24 -1.24", "O3 | -1.38 2.12 0.94 | 0.01 0.01 -0.03 | 0.00 0.00 | -1.33 -1.33", "O4 | -1.97 -0.57 -0.07 | -0.16 0.08 0.05 | 0.00 0.04 | -1.34 -1.34", "O5 | 0.52 -1.08 1.70 | 0.02 0.00 0.03 | 0.00 0.00 | -1.39 -1.40", "O6 | -2.18 -1.25 2.44 | 0.02 0.01 -0.01 | 0.00 0.00 | -1.39 -1.39", "O7 | -1.70 1.07 3.36 | 0.02 -0.01 -0.03 | 0.00 0.00 | -1.39 -1.39", "O8 | 1.29 -3.23 -0.77 | 0.03 -0.03 0.01 | 0.00 0.01 | -1.43 -1.43", "O9 | 0.83 1.51 1.98 | 0.01 0.00 -0.01 | 0.00 0.00 | -1.39 -1.40", "O10 | 2.97 -0.58 -0.20 | 0.05 -0.01 0.03 | 0.00 0.01 | -1.37 -1.37", "Hf2 | 0.21 -2.58 -2.52 | 0.00 0.03 0.03 | 0.00 0.05 | 2.74 2.72", "Hf3 | 2.68 0.10 -2.14 | -0.03 0.06 0.03 | 0.00 0.04 | 2.71 2.71", "Hf4 | 2.15 -2.15 0.80 | 0.02 0.00 0.01 | 0.00 0.01 | 2.77 2.76", "Hf5 | 0.30 2.82 -2.52 | 0.03 -0.06 0.07 | 0.00 0.01 | 2.78 2.79", "Hf6 | 2.02 3.09 0.72 | -0.02 -0.04 -0.06 | 0.00 0.02 | 2.80 2.80"]}, "curves_in_HSE06": {"columns": "x | Q in u½Å | the cell's energy in eV above its own minimum, of Se_O(+4) | of Se_O(+3). Brackets mark a point that the curve leaves out, as one charge's electrons are changing their state there or before it, and a dash one that wasn't obtained.", "points": ["-0.71 | -3.06 | 2.653 | –", "-0.56 | -2.40 | 1.445 | –", "-0.39 | -1.69 | 0.637 | –", "-0.23 | -1.01 | 0.204 | (2.575)", "0.00 | 0.00 | 0.000 | 1.709", "0.25 | 1.07 | 0.171 | 0.947", "0.50 | 2.15 | 0.596 | 0.409", "0.75 | 3.22 | 1.181 | 0.099", "1.00 | 4.29 | 1.864 | 0.000", "1.29 | 5.56 | 2.735 | 0.127", "1.65 | 7.07 | 3.794 | 0.581", "2.02 | 8.67 | (4.841) | 1.386", "2.42 | 10.39 | – | 2.611"]}, "host_crystal": {"primitive_cell_Å": ["5.1136 0.0000 -0.0068", "0.0000 5.1816 0.0000", "-0.8647 0.0000 5.2237"], "supercell_matrix": [[-1, 2, -1], [1, 2, 1], [2, -1, -1]], "nearest_image_Å": 12.4, "means_over_directions_in_r²SCAN": {"optical_permittivity": 4.55, "static_permittivity": 17.6, "mean_longitudinal_optical_phonon_meV": 83}, "masses_of_one_band_and_valley_in_HSE06": {"electron": {"density_of_states": 1.6, "harmonic_mean": 1.3}, "hole": {"density_of_states": 3.1, "harmonic_mean": 2.7}}}, "notes_on_the_results": {"notes_with_values_in_HSE06_unless_they_name_another_method": ["In Se_O(+4), Se has left its site.", "This Se_O(+3) lies 0.20 eV above the lowest that was found at that charge, which lies on site 2 of O's 2 kinds (3 Hf at a mean 2.08 Å in the crystal). The level between the two charges' lowest states, which needs a change of site, is at 2.42 eV from the valence band's edge.", "In Se_O(+3), Se has left its site.", "Se_O(+3) is never the lowest charge (a negative U), by at least 0.59 eV: +4 and +2 are equal at 1.83 eV from the valence band's edge, though their lowest states and its own aren't all on one kind of site.", "In DD-r²SCAN and HISS the charge correction of Se_O(+4) is large or fits poorly, so the level is less sure.", "In DD-r²SCAN the range of the electron's barrier includes an extension from a point at which two orbitals seem to mix, which tends to be too high."]}, "run_times": ["HSE06 relaxation and search for lower electronic states in our DFT code, 4 runs (144 atoms): 29 to 33 s each on one H100.", "HSE06 in our DFT code: both charges' relaxations, the points of both curves, and the searches for lower electronic states (144 atoms): 219 s on one H100.", "HSE06 relaxation of the perfect supercell, and band edges in the primitive cell, in our DFT code (144 atoms): 19 s on one H200.", "HSE06 electron–phonon couplings with the band edges in our DFT code (144 atoms): 163 s on one H100.", "DD-r²SCAN in our DFT code: both charges' relaxations, the points of both curves, and the searches for lower electronic states (144 atoms): 333 s on one H100.", "DD-r²SCAN relaxation of the perfect supercell, and band edges in the primitive cell, in our DFT code (144 atoms): 17 s on one H200.", "HISS in our DFT code: both charges' relaxations, the points of both curves, and the searches for lower electronic states (144 atoms): 295 s on one H100.", "HISS relaxation of the perfect supercell, and band edges in the primitive cell, in our DFT code (144 atoms): 49 s on one H200.", "r²SCAN in our DFT code: both charges' relaxations, the points of both curves, and the searches for lower electronic states (144 atoms): 1,275 s on 32 vCPUs (AMD EPYC 9755).", "r²SCAN relaxation of the perfect supercell, and band edges in the primitive cell, in our DFT code (144 atoms): 20 s on 32 vCPUs (AMD EPYC)."]}